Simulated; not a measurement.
{"formula": "CsCu4Se3", "space_group": "P4/mmm", "property": "relaxed structure and formation energy", "method": {"name": "r²SCAN", "program": "dft", "known_error": "On compounds other than oxides and halides in our tests, it missed measured formation enthalpies by 0.06 eV per atom and volumes by 1.6% on average. Its competing phases and elements may have used any of our builds. Put on one zero, their energies agreed within 0.13 meV per atom in nine of ten, but about one magnetic run in fifty ended in another state."}, "notes": ["A learned potential took the relaxation's first steps, and DFT finished it. No distortion of lower symmetry was looked for, except any that an order of spins or orbitals brings, so the crystal may be unstable against one.", "The hull is built from a list of measured and predicted phases of these elements, in the same method. Most of those were relaxed by a learned potential and then loosely by DFT, which in a few left the potential's cell as it was.", "In our tests the cohesive energies of 22 transition metals missed by 0.4 eV per atom on average, and a compound carries its elements' errors in proportion.", "The states at the Fermi level are averaged over about 0.1 eV.", "A label such as Se1 counts that element's sites, in the structure's order.", "The formation energy is relative to bcc Cs, fcc Cu and trigonal Se.", "Our list of phases has no other structure of this formula, so none was compared."], "structure": {"cell": {"a": 4.067, "c": 10.21}, "sites": [["Cs", "1a", 0, 0, 0], ["Cu", "4i", 0, 0.5, 0.3505], ["Se", "1b", 0, 0, 0.5], ["Se", "2h", 0.5, 0.5, 0.2229]], "relaxed_in": "r²SCAN", "before_relaxation": {"source": "a calculated one from the Materials Project", "space_group": "P4/mmm", "cell": {"a": 4.046, "c": 10.295}, "sites": [["Cs", "1a", 0, 0, 0], ["Cu", "4i", 0, 0.5, 0.35], ["Se", "1b", 0, 0, 0.5], ["Se", "2h", 0.5, 0.5, 0.2222]]}}, "values": {"formation_energy_eV_per_atom": -0.461, "energy_above_hull_meV_per_atom": 20, "cohesive_energy_eV_per_atom": 3.44, "band_gap_eV": 0.0, "states_at_fermi_level_per_eV_per_atom": 0.46, "unenhanced_sommerfeld_coefficient_mJ_per_K2_per_mol_of_atoms": 1.08, "density_g_per_cm3": 6.14, "volume_Å3_per_atom": 21.11, "magnetic_order": "none", "dimensions_of_bonding": 3, "is_polar": false, "nearest_neighbours_Å": {"Cu–Se": 2.42, "Cs–Se": 3.67}, "neighbours": {"Cs": "8 Se at 3.67 Å [CsSe₈ cube]", "Cu": "4 Se (2 at 2.42 and 2 at 2.54 Å) and 5 Cu (4 at 2.88 and 1 at 3.05 Å) [CuSe₄ tetrahedron, angles 106 to 115°]", "Se1": "8 Cu at 2.54 Å", "Se2": "4 Cu at 2.42 Å and 4 Cs at 3.67 Å"}, "lowest_mixture_of_other_formulas": [{"formula": "CsCu3Se3", "space_group": "Pm-3n", "share_of_atoms": 0.875, "formation_energy_eV_per_atom": -0.549, "structure_is_from": "Alexandria"}, {"formula": "Cu", "share_of_atoms": 0.125}], "energy_above_that_mixture_meV_per_atom": 20}, "notes_on_the_results": {"notes": ["Through its 4 Se, Cu shares edges with 5 Cu, and corners with 10 Cu (Cu–Se–Cu 106 to 180°). That count leaves out Cs.", "The relaxed crystal is itself among the listed phases, one from the Materials Project, and the Materials Project or the COD lists a sample in its space group.", "No lower state came from starting with parallel spins."]}, "run_times": {"relaxation_and_ground_state": ["r²SCAN single point, 5 runs (8 atoms): from 7 s (196 k-points, light settings) to 14 s (576 k-points) on 4 vCPUs (AMD EPYC), summing to 58 s.", "r²SCAN relaxation (8 atoms, 256 k-points, 5 steps): 19 s on 4 vCPUs (AMD EPYC).", "r²SCAN single point with band energies (8 atoms, 256 k-points, bands at 148 k-points): 9 s on 16 vCPUs (AMD EPYC).", "Together these used 7.5 vCPU-minutes."]}}